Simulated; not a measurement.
{"formula": "GaN", "space_group": "Fm-3m", "property": "Seebeck coefficient against doping and temperature", "of": {"carriers": "electrons"}, "method": {"name": "Boltzmann equation at a constant relaxation time, on r²SCAN's bands with spin–orbit coupling", "program": "The DFT code and BoltzTraP2 26.3.1", "known_error": "In our only tests with gaps over 1 eV in r²SCAN, on three oxides and TiCoSb, whose gaps reach 2.2 eV, it fell short of all 14 measured coefficients, typically by a third."}, "notes": ["BoltzTraP2 interpolated the bands from 465 k-points that symmetry leaves distinct, and misses further points near the edges by about 1 meV.", "Each mass is that of one parabolic band with as many electrons and the same conductivity or Seebeck coefficient. Those are of the electrons alone, and count the undoped crystal's own among them.", "While one sign of carrier conducts, the coefficient depends on how the relaxation time changes with energy, and not on its length. The second set of values has scattering in proportion to the density of states, which in doped crystals missed measurements by more, nearly always falling short, and sometimes had the wrong sign.", "The highest power factor is sought among the dopings of 10¹⁷ to 10²¹ per cm³ that give the coefficient the carriers' own sign, and leave the Fermi level within 0.5 eV of the gap.", "Doping only moves the Fermi level in the static crystal's bands, which is crude at 10²¹ per cm³. Phonon drag and polarons are left out, and whether the crystal can be so doped or so heated isn't calculated.", "The remaining notes are on the crystal's structure and ground state.", "A real form can lie above another if it is made at high pressure or temperature. DFT can also misrank two forms, as r²SCAN puts rutile above anatase, and hcp Co above bcc.", "The gap in r²SCAN is typically 20 to 30% too narrow, by our tests."], "caution": "Some of these results are doubtful; see the notes after them.", "values": {"net_doping_per_cm3": [1e+18, 1e+19, 1e+20, 1e+21], "seebeck_coefficient_microvolt_per_K": {"300 K": [-414, -222, -73, null], "600 K": [-503, -308, -131, null], "900 K": [-533, -359, -174, null]}, "seebeck_coefficient_with_scattering_by_density_of_states_microvolt_per_K": {"300 K": [-366, -180, -49, null], "600 K": [-456, -262, -95, null], "900 K": [-505, -312, -132, null]}, "conductivity_over_relaxation_time_1e18_per_ohm_m_s": {"300 K": [0.12, 1.1, 11, null], "600 K": [0.11, 1.1, 11, null], "900 K": [0.12, 1.1, 11, null]}, "undoped_seebeck_coefficient_microvolt_per_K": {"900 K": -221}, "undoped_seebeck_coefficient_with_scattering_by_density_of_states_microvolt_per_K": {"900 K": -638}, "undoped_conductivity_over_relaxation_time_1e18_per_ohm_m_s": {"900 K": 0.028}, "undoped_carriers_of_each_sign_per_cm3": {"900 K": 1.8e+17}, "fermi_level_above_the_conduction_band_bottom_eV": {"300 K": [-0.06, 0.01, 0.14, null], "600 K": [-0.17, -0.05, 0.12, null], "900 K": [-0.31, -0.13, 0.1, null]}, "conductivity_mass_in_electron_masses": {"300 K": [0.24, 0.25, 0.25, null], "600 K": [0.25, 0.25, 0.26, null], "900 K": [0.26, 0.26, 0.26, null]}, "seebeck_mass_in_electron_masses": {"300 K": [0.54, 0.54, 0.54, null], "600 K": [0.54, 0.54, 0.54, null], "900 K": [0.54, 0.54, 0.55, null]}, "highest_power_factor_over_relaxation_time_1e10_W_per_m_K2_s": {"300 K": 6.8, "600 K": 19, "900 K": 34}, "doping_at_that_power_factor_per_cm3": {"300 K": 4e+19, "600 K": 9e+19, "900 K": 2e+20}, "seebeck_coefficient_at_that_power_factor_microvolt_per_K": {"300 K": -130, "600 K": -136, "900 K": -134}, "gap_of_these_bands_eV": 1.16}, "structure": {"cell": {"a": 4.217}, "sites": [["Ga", "4a", 0, 0, 0], ["N", "4b", 0.5, 0.5, 0.5]], "relaxed_in": "r²SCAN", "starting_structure": "a calculated one from the Materials Project"}, "ground_state": {"method": "r²SCAN", "program": "dft", "energy_above_hull_meV_per_atom": 475, "magnetic_order": "none"}, "notes_on_the_results": {"notes": ["The undoped crystal's own electrons and holes change the coefficient by 10 μV/K or more up to 10¹⁸ per cm³ at 900 K, and the second set's often at heavier doping and lower temperature too. Those values hang on the gap, and on giving electrons and holes the same relaxation time. r²SCAN usually makes a gap too narrow. HSE06 gives these bands a gap of 1.90 eV.", "The bands have a gap of 1.16 eV, against a gap of 1.16 eV without spin–orbit coupling.", "Within 0.3 eV of their bottom, the conduction bands have minima at X (3 valleys). Valleys with a barrier of under 15 meV between them count as one.", "The undoped values hang on the gap, and the coefficient above all on the assumption that electrons and holes have the same relaxation time. At 300 and 600 K the gap is too wide for the sums to give them.", "A null Seebeck coefficient at one doping is where the Fermi level would lie over 0.5 eV beyond the gap, which wasn't calculated.", "The remaining notes are on the crystal's structure and ground state.", "The crystal lies 475 meV per atom above another structure of this formula, one from the Materials Project in space group P6_3mc."]}, "run_times": {"this_property": ["r²SCAN+SOC single point with band energies, 4 runs (2 atoms, 8×8×8 k-mesh): from 5 s (bands at 4 k-points) to 8 s (bands at 252 k-points) on 4 vCPUs (AMD EPYC), summing to 25 s.", "BoltzTraP2, band interpolation and Boltzmann transport (2 atoms, 4 bands, 465 irreducible k-points): 81 s on 4 vCPUs (Intel Xeon).", "BoltzTraP2, band interpolation and search for valleys (2 atoms, 4 bands, 465 irreducible k-points): 77 s on 4 vCPUs (Intel Xeon).", "Together these used 12 vCPU-minutes."]}}